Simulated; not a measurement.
{"series": "added I, on bare Cu(100)", "what_changes": "the coverage", "about": "These values are gathered from the members' own records, and the series may have further members that aren't given here. A pair of members is compared in the methods that have both. The methods disagree on it if two put it in opposite orders, each by more than any stated margin, and it's otherwise too close to tell if one is within that margin. Signs are counted likewise. A percentage is null where the mean size is within the margin. Agreement between methods doesn't show that they're right.", "quantities": [{"quantity": "the mean energy of 1/2 I₂(g) → I(surface), in eV", "methods_and_checks": ["r²SCAN+rVV10, on the lowest structures that a search on learned potentials and DFT's relaxations found. A mean or a change counts from the starting surface. RPBE and rev-vdW-DF2 are single points on the r²SCAN+rVV10 structures and lattice, and of those only rev-vdW-DF2 has dispersion. The cell keeps the untreated lattice, so a modified layer can be strained. Energies have no zero-point, thermal or spin–orbit terms, and none is a barrier. Against measurements, r²SCAN+rVV10 overbound atoms on metals by a mean 12% of their bonds (28% for halogens), where RPBE erred by 5%, and its shifts of levels were off by 38%. Both missed our marks."], "members": [{"member": "1.0 per nm², or 1/16 for each (1×1) cell of the unreconstructed face", "note": "The added atoms lie on the surface, and break none of its back bonds.", "r²SCAN+rVV10": -2.25, "RPBE": -1.38, "rev-vdW-DF2": -1.88}, {"member": "3.9 per nm², or 1/4 for each (1×1) cell of the unreconstructed face", "note": "The added atoms lie on the surface, and break none of its back bonds.", "r²SCAN+rVV10": -2.31, "RPBE": -1.41, "rev-vdW-DF2": -1.95}, {"member": "7.9 per nm², or 1/2 for each (1×1) cell of the unreconstructed face", "note": "Back bonds broken in the cell: 14. Added atoms that lie beneath a neighbour: 0. Atoms other than H, N, O, S and halogens that lie over 1.2 Å from the starting places that they best match: 2 Cu (up to 5.5 Å; 2 lifted by over 1.5 Å, and at most 1.9). New bonds among the surface's own atoms: 8 Cu–Cu.", "r²SCAN+rVV10": -1.72, "RPBE": -0.85, "rev-vdW-DF2": -1.44}, {"member": "11.8 per nm², or 3/4 for each (1×1) cell of the unreconstructed face", "note": "Back bonds broken in the cell: 21. Added atoms that lie beneath a neighbour: 2. Atoms other than H, N, O, S and halogens that lie over 1.2 Å from the starting places that they best match: 3 Cu (up to 5.6 Å; 3 lifted by over 1.5 Å, and at most 5.0). New bonds among the surface's own atoms: 1 Cu–Cu. Its own record lists a doubt.", "r²SCAN+rVV10": -1.27, "RPBE": -0.55, "rev-vdW-DF2": -1.07}], "agreement": {"margin": 0.03, "all methods": {"on_each_member's_sign": {"agree": 4, "disagree": 0}, "on_each_pair's_order": {"agree": 5, "disagree": 0, "too_close_to_tell": 1}}, "RPBE against r²SCAN+rVV10": {"on_each_member's_sign": {"agree": 4, "disagree": 0}, "on_each_pair's_order": {"agree": 5, "disagree": 0, "too_close_to_tell": 1}, "mean_difference": 0.84, "mean_absolute_difference_as_percent_of_the_mean_size": 44.5, "mean_absolute_difference_in_changes_between_members_as_percent_of_their_mean_size": 14.8}, "rev-vdW-DF2 against r²SCAN+rVV10": {"on_each_member's_sign": {"agree": 4, "disagree": 0}, "on_each_pair's_order": {"agree": 6, "disagree": 0}, "mean_difference": 0.303, "mean_absolute_difference_as_percent_of_the_mean_size": 16.0, "mean_absolute_difference_in_changes_between_members_as_percent_of_their_mean_size": 16.2}}}, {"quantity": "the change of the work function, in eV", "methods_and_checks": [{"for": ["1.0 per nm², or 1/16 for each (1×1) cell of the unreconstructed face", "3.9 per nm², or 1/4 for each (1×1) cell of the unreconstructed face"], "about": "r²SCAN+rVV10, on the lowest structures that a search on learned potentials and DFT's relaxations found. A mean or a change counts from the starting surface. RPBE and rev-vdW-DF2 are single points on the r²SCAN+rVV10 structures and lattice, and of those only rev-vdW-DF2 has dispersion. The cell keeps the untreated lattice, so a modified layer can be strained. Energies have no zero-point, thermal or spin–orbit terms, and none is a barrier. Against measurements, r²SCAN+rVV10 overbound atoms on metals by a mean 12% of their bonds (28% for halogens), where RPBE erred by 5%, and its shifts of levels were off by 38%. Both missed our marks."}, {"for": ["7.9 per nm², or 1/2 for each (1×1) cell of the unreconstructed face", "11.8 per nm², or 3/4 for each (1×1) cell of the unreconstructed face"], "about": "r²SCAN+rVV10, on the lowest structures that a search on learned potentials and DFT's relaxations found. A mean or a change counts from the starting surface. RPBE and rev-vdW-DF2 are single points on the r²SCAN+rVV10 structures and lattice, and of those only rev-vdW-DF2 has dispersion. The cell keeps the untreated lattice, so a modified layer can be strained. Energies have no zero-point, thermal or spin–orbit terms, and none is a barrier. Against measurements, r²SCAN+rVV10 overbound atoms on metals by a mean 12% of their bonds (28% for halogens), where RPBE erred by 5%, and its shifts of levels were off by 38%. Both missed our marks. A rebuilt layer's shift of levels depends on the structure that its search ended in, which all the methods share. In 76 such layers a second search moved it by a mean 22% (0.24 eV) in r²SCAN+rVV10, and by up to 2 eV, with a change of sign. It moved 78 plain overlayers' shifts by a mean 4%, and seven of those by 0.05 to 0.5 eV."}], "members": [{"member": "1.0 per nm², or 1/16 for each (1×1) cell of the unreconstructed face", "r²SCAN+rVV10": -0.06, "RPBE": -0.04, "rev-vdW-DF2": -0.08}, {"member": "3.9 per nm², or 1/4 for each (1×1) cell of the unreconstructed face", "r²SCAN+rVV10": -0.13, "RPBE": -0.09, "rev-vdW-DF2": -0.19}, {"member": "7.9 per nm², or 1/2 for each (1×1) cell of the unreconstructed face", "r²SCAN+rVV10": 0.48, "RPBE": 0.45, "rev-vdW-DF2": 0.34}, {"member": "11.8 per nm², or 3/4 for each (1×1) cell of the unreconstructed face", "note": "Its own record lists a doubt.", "r²SCAN+rVV10": 1.29, "RPBE": 1.24, "rev-vdW-DF2": 1.08}], "agreement": {"margin": 0.03, "all methods": {"on_each_member's_sign": {"agree": 4, "disagree": 0}, "on_each_pair's_order": {"agree": 6, "disagree": 0}}, "RPBE against r²SCAN+rVV10": {"on_each_member's_sign": {"agree": 4, "disagree": 0}, "on_each_pair's_order": {"agree": 6, "disagree": 0}, "mean_difference": -0.005, "mean_absolute_difference_as_percent_of_the_mean_size": 7.1, "mean_absolute_difference_in_changes_between_members_as_percent_of_their_mean_size": 6.7}, "rev-vdW-DF2 against r²SCAN+rVV10": {"on_each_member's_sign": {"agree": 4, "disagree": 0}, "on_each_pair's_order": {"agree": 6, "disagree": 0}, "mean_difference": -0.107, "mean_absolute_difference_as_percent_of_the_mean_size": 21.9, "mean_absolute_difference_in_changes_between_members_as_percent_of_their_mean_size": 13.5}}}, {"quantity": "the energy to take off Cu(g), in eV", "methods_and_checks": ["r²SCAN+rVV10. Each value is one local removal from the lowest structure that a search found, with ligands from within 5 Å. What stays behind was only relaxed, so a value is an upper bound, and can jump by several eV between members with the atom that was within reach and how well its hole heals. All the methods share those structures, so their agreement doesn't make such a jump a trend in etching. None has been checked against a measurement. RPBE and rev-vdW-DF2 are single points on the r²SCAN+rVV10 structures and lattice, and of those only rev-vdW-DF2 has dispersion. The cell keeps the untreated lattice, so a modified layer can be strained. Energies have no zero-point, thermal or spin–orbit terms, and none is a barrier."], "members": [{"member": "1.0 per nm², or 1/16 for each (1×1) cell of the unreconstructed face", "note": "Bonds cut: 8 Cu–Cu and 1 Cu–I.", "r²SCAN+rVV10": 4.64, "RPBE": 3.35, "rev-vdW-DF2": 4.02}, {"member": "3.9 per nm², or 1/4 for each (1×1) cell of the unreconstructed face", "note": "Bonds cut: 8 Cu–Cu and 1 Cu–I.", "r²SCAN+rVV10": 4.65, "RPBE": 3.31, "rev-vdW-DF2": 4.02}, {"member": "7.9 per nm², or 1/2 for each (1×1) cell of the unreconstructed face", "note": "Bonds cut: 7 Cu–Cu and 2 Cu–I.", "r²SCAN+rVV10": 4.19, "RPBE": 2.91, "rev-vdW-DF2": 3.6}], "agreement": {"margin": 0.03, "all methods": {"on_each_member's_sign": {"agree": 3, "disagree": 0}, "on_each_pair's_order": {"agree": 2, "disagree": 0, "too_close_to_tell": 1}}, "RPBE against r²SCAN+rVV10": {"on_each_member's_sign": {"agree": 3, "disagree": 0}, "on_each_pair's_order": {"agree": 2, "disagree": 0, "too_close_to_tell": 1}, "mean_difference": -1.3, "mean_absolute_difference_as_percent_of_the_mean_size": 29.0, "mean_absolute_difference_in_changes_between_members_as_percent_of_their_mean_size": 13.0}, "rev-vdW-DF2 against r²SCAN+rVV10": {"on_each_member's_sign": {"agree": 3, "disagree": 0}, "on_each_pair's_order": {"agree": 2, "disagree": 0, "too_close_to_tell": 1}, "mean_difference": -0.613, "mean_absolute_difference_as_percent_of_the_mean_size": 13.6, "mean_absolute_difference_in_changes_between_members_as_percent_of_their_mean_size": 8.7}}}, {"quantity": "the energy to take off CuI(g), in eV", "methods_and_checks": ["r²SCAN+rVV10. Each value is one local removal from the lowest structure that a search found, with ligands from within 5 Å. What stays behind was only relaxed, so a value is an upper bound, and can jump by several eV between members with the atom that was within reach and how well its hole heals. All the methods share those structures, so their agreement doesn't make such a jump a trend in etching. None has been checked against a measurement. RPBE and rev-vdW-DF2 are single points on the r²SCAN+rVV10 structures and lattice, and of those only rev-vdW-DF2 has dispersion. The cell keeps the untreated lattice, so a modified layer can be strained. Energies have no zero-point, thermal or spin–orbit terms, and none is a barrier."], "members": [{"member": "1.0 per nm², or 1/16 for each (1×1) cell of the unreconstructed face", "note": "Bonds cut: 8 Cu–Cu and 3 Cu–I. It had 1 of its 1 ligand already.", "r²SCAN+rVV10": 4.82, "RPBE": 3.01, "rev-vdW-DF2": 4.06}, {"member": "3.9 per nm², or 1/4 for each (1×1) cell of the unreconstructed face", "note": "Bonds cut: 8 Cu–Cu and 3 Cu–I. It had 1 of its 1 ligand already.", "r²SCAN+rVV10": 4.89, "RPBE": 2.97, "rev-vdW-DF2": 4.15}, {"member": "7.9 per nm², or 1/2 for each (1×1) cell of the unreconstructed face", "note": "Bonds cut: 5 Cu–Cu and 4 Cu–I. It had 1 of its 1 ligand already.", "r²SCAN+rVV10": 3.08, "RPBE": 1.42, "rev-vdW-DF2": 2.55}, {"member": "11.8 per nm², or 3/4 for each (1×1) cell of the unreconstructed face", "note": "Bonds cut: 1 Cu–Cu and 2 Cu–I. It had 1 of its 1 ligand already. Its own record lists a doubt.", "r²SCAN+rVV10": 2.57, "RPBE": 1.4, "rev-vdW-DF2": 2.18}], "agreement": {"margin": 0.03, "all methods": {"on_each_member's_sign": {"agree": 4, "disagree": 0}, "on_each_pair's_order": {"agree": 4, "disagree": 1, "too_close_to_tell": 1}}, "RPBE against r²SCAN+rVV10": {"on_each_member's_sign": {"agree": 4, "disagree": 0}, "on_each_pair's_order": {"agree": 4, "disagree": 1, "too_close_to_tell": 1}, "mean_difference": -1.64, "mean_absolute_difference_as_percent_of_the_mean_size": 42.7, "mean_absolute_difference_in_changes_between_members_as_percent_of_their_mean_size": 27.6}, "rev-vdW-DF2 against r²SCAN+rVV10": {"on_each_member's_sign": {"agree": 4, "disagree": 0}, "on_each_pair's_order": {"agree": 6, "disagree": 0}, "mean_difference": -0.605, "mean_absolute_difference_as_percent_of_the_mean_size": 15.8, "mean_absolute_difference_in_changes_between_members_as_percent_of_their_mean_size": 15.2}}}, {"quantity": "the energy to take off CuI₂(g), in eV", "methods_and_checks": ["r²SCAN+rVV10. Each value is one local removal from the lowest structure that a search found, with ligands from within 5 Å. What stays behind was only relaxed, so a value is an upper bound, and can jump by several eV between members with the atom that was within reach and how well its hole heals. All the methods share those structures, so their agreement doesn't make such a jump a trend in etching. None has been checked against a measurement. RPBE and rev-vdW-DF2 are single points on the r²SCAN+rVV10 structures and lattice, and of those only rev-vdW-DF2 has dispersion. The cell keeps the untreated lattice, so a modified layer can be strained. Energies have no zero-point, thermal or spin–orbit terms, and none is a barrier."], "members": [{"member": "3.9 per nm², or 1/4 for each (1×1) cell of the unreconstructed face", "note": "Bonds cut: 8 Cu–Cu and 7 Cu–I. It had 1 of its 2 ligands, and took 1 from other atoms.", "r²SCAN+rVV10": 5.86, "RPBE": 3.38, "rev-vdW-DF2": 5.0}, {"member": "7.9 per nm², or 1/2 for each (1×1) cell of the unreconstructed face", "note": "Bonds cut: 5 Cu–Cu and 6 Cu–I. It had 2 of its 2 ligands, but by the net change it left 1 of those behind, and took 1 from other atoms.", "r²SCAN+rVV10": 2.91, "RPBE": 0.6, "rev-vdW-DF2": 2.39}, {"member": "11.8 per nm², or 3/4 for each (1×1) cell of the unreconstructed face", "note": "Bonds cut: 1 Cu–Cu and 5 Cu–I. It had 2 of its 2 ligands, but by the net change it left 1 of those behind, and took 1 from other atoms. Its own record lists a doubt.", "r²SCAN+rVV10": 2.11, "RPBE": -0.03, "rev-vdW-DF2": 1.71}], "agreement": {"margin": 0.03, "all methods": {"on_each_member's_sign": {"agree": 2, "disagree": 0, "too_close_to_tell": 1}, "on_each_pair's_order": {"agree": 3, "disagree": 0}}, "RPBE against r²SCAN+rVV10": {"on_each_member's_sign": {"agree": 2, "disagree": 0, "too_close_to_tell": 1}, "on_each_pair's_order": {"agree": 3, "disagree": 0}, "mean_difference": -2.31, "mean_absolute_difference_as_percent_of_the_mean_size": 63.7, "mean_absolute_difference_in_changes_between_members_as_percent_of_their_mean_size": 9.1}, "rev-vdW-DF2 against r²SCAN+rVV10": {"on_each_member's_sign": {"agree": 3, "disagree": 0}, "on_each_pair's_order": {"agree": 3, "disagree": 0}, "mean_difference": -0.593, "mean_absolute_difference_as_percent_of_the_mean_size": 16.4, "mean_absolute_difference_in_changes_between_members_as_percent_of_their_mean_size": 12.3}}}]}